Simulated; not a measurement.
{"formula": "Fe3Zn", "space_group": "Cmmm", "property": "magnetocrystalline anisotropy and orbital moments", "method": {"name": "r²SCAN with spin–orbit coupling, in the projected form, by second variation, summed by tetrahedra", "program": "dft", "known_error": "On 20 ferromagnetic metals in our tests, given their measured structures and orders, it had the measured easy direction for 16 and the anisotropy constant within a factor of two for 10, but another order can reverse its sign. r²SCAN has no unique form for spins that can tilt. On 60 random magnets with small cells, in the DFT code but with smearing, older PAW data and coarser k-meshes, the spin–orbit part in its multicollinear form, which we trust less, differed from the projected form's by a median of 21%, and had the other sign for 6. In the projected form, second variation came within 10% of self-consistent runs for 56 of the 58 of those that had both."}, "notes": ["The anisotropy is for 0 K, and includes the dipolar energy. We haven't tested the orbital moments against measurements.", "The remaining notes are on the crystal's structure and ground state.", "r²SCAN puts the magnetic metals Cr, Fe and Co too low in energy beside many of their compounds, so one that has been made can seem unstable, most of all where that element is among its competing phases.", "r²SCAN can give a metal moments that are too large, or that the real one lacks, and can choose the wrong order."], "caution": "The crystal's structure or ground state is in some doubt; see the notes after the results.", "structure": {"cell": {"a": 2.942, "b": 4.034, "c": 8.215}, "sites": [["Fe", "2a", 0, 0, 0], ["Fe", "4l", 0, 0.5, 0.2437], ["Zn", "2d", 0, 0, 0.5]], "relaxed_in": "r²SCAN", "starting_structure": "a calculated one from the Materials Project"}, "values": {"anisotropy_constant_MJ_per_m3": 0.33, "anisotropy_energy_meV_per_magnetic_atom": 0.034, "easy_axis": "a", "hard_axis": "c", "direction_is_clear_of_the_k_point_error": true, "orbital_moments_μB": {"spins along a": {"Fe1": 0.048, "Fe2": 0.048}, "spins along b": {"Fe1": 0.046, "Fe2": 0.047}}}, "ground_state": {"method": "r²SCAN", "program": "dft", "energy_above_hull_meV_per_atom": 10, "magnetic_order": "antiferromagnetic", "kind_of_order_is_decided_in_this_method": false}, "notes_on_the_results": {"notes": ["In the calculated order, spins are parallel out to 4.09 Å, and opposed in all of the Fe2–Fe2 pairs at 4.21 Å and in none at 4.72 Å. An element's sites are numbered as they come in the structure. The real crystal's pattern can be another.", "Spin–orbit coupling is added to the collinear state by second variation. In r²SCAN the spin moments within atomic spheres are Fe1 ±2.82, Fe2 ±2.83 μB.", "The easiest direction is a. Spins along b cost 0.0335 meV per magnetic atom more, and along c, the hardest, 0.0396. The barrier between the first two is K = 0.331 MJ/m³, to within about 0.013 from the k-points and how they are summed.", "In meV per magnetic atom, the energy along b less that along a is made of +0.0357 from spin–orbit coupling in second variation with smearing, +0.0018 from removing the smearing and −0.0040 from the dipolar fields between the atoms (without a sample's shape). Half the change in each element's spin–orbit energy is Fe +0.0275, Zn +0.0074. That splits what two elements cause together equally between them, and would add up to the first part if second order were exact.", "Orbital moments are means over a site's atoms, projected on orthogonalised (Löwdin) atomic orbitals, in second variation, and positive where parallel to the atom's spin.", "The dipolar part is summed over the spin density of the run without spin–orbit coupling. It leaves out each atom's field on itself, taking an atom to be all the points that lie nearest to it. With touching spheres as the atoms, it would be −0.0045 meV per magnetic atom, in place of −0.0040.", "In its projected form, r²SCAN sees the spin density only along the direction that is being tested, so a tilt of the spins away from that direction has no exchange field.", "The finest k-mesh has 3,840 points. The directions' energies are summed on it by tetrahedra, which have no smearing but converge more slowly with the k-mesh. The density, the spin and orbital moments and the elements' shares have a Gaussian smearing of 0.1 eV. The PAW data and the cutoff, of 561 eV, are the defaults of the DFT code.", "The remaining notes are on the crystal's structure and ground state.", "The magnetic order is undecided, since the lowest states are too close to rank with confidence."]}, "run_times": {"this_property": ["r²SCAN single point (8 atoms, 480 k-points, spin-polarised): 23 s on 4 vCPUs (Intel Xeon).", "NumPy and SciPy, dipolar sum over the spin density: 3 s on 4 vCPUs (Intel Xeon).", "r²SCAN single point with force-theorem magnetic anisotropy, continued from the converged state (8 atoms, 480 k-points, 3,840-point k-mesh for the non-self-consistent bands, spin-polarised): 5.8 min on 4 vCPUs (Intel Xeon).", "Together these used 25 vCPU-minutes."]}}